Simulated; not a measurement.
{"formula": "Ag2Cu4F9", "space_group": "C2/c", "property": "band gap", "method": {"name": "HSE06, without phonons or spin–orbit coupling", "program": "dft", "known_error": "In our tests HSE06 and r²SCAN disagreed on which magnets are half-metals, as on Co₂MnSi and Co₂FeSi, and we have no test of one spin's gap against measurement."}, "notes": ["HSE06 exaggerates a metal's splitting of the spins, and can make a half-metal of one that really has no such gap, or no moments.", "The calculation keeps the crystal's symmetry, so it could miss a gap that needs orbitals or charges to order, or atoms to pair.", "The remaining notes are on the crystal's structure and ground state.", "Without a U, r²SCAN can turn an insulating oxide or halide with moments into a metal.", "r²SCAN can give a metal moments that are too large, or that the real one lacks, and can choose the wrong order."], "values": {"band_gap_eV": 0.0, "gap_of_one_spin_eV": 3.49, "sizes_of_the_largest_moments_within_atomic_spheres_μB": {"Cu": 0.68}}, "structure": {"cell": {"a": 9.328, "b": 5.593, "c": 15.301, "beta": 100.15}, "sites": [["Ag", "8f", 0.012, 0.0192, 0.1562], ["Cu", "8f", 0.1575, 0.4389, 0.6798], ["Cu", "8f", 0.1707, 0.4895, 0.9851], ["F", "4e", 0, 0.6825, 0.25], ["F", "8f", 0.004, 0.4019, 0.0938], ["F", "8f", 0.1849, 0.1828, 0.9266], ["F", "8f", 0.1764, 0.2411, 0.5683], ["F", "8f", 0.1935, 0.252, 0.2498]], "relaxed_in": "r²SCAN", "starting_structure": "a calculated one from the Alexandria database"}, "ground_state": {"method": "r²SCAN", "program": "dft", "energy_above_hull_meV_per_atom": 111, "band_gap_eV": 0.0, "magnetic_order": "ferromagnetic"}, "notes_on_the_results": {"notes": ["It is a half-metal in HSE06: the majority spin has a gap of 3.49 eV, with the Fermi level about 2.9 eV above the gap's lower edge.", "In r²SCAN it is a half-metal too.", "The remaining notes are on the crystal's structure and ground state.", "The ground state's Fermi level lies about 0.3 eV above a gap of about 0.3 eV, with 2 electrons between them for every 30 atoms."]}, "run_times": {"this_property": ["HSE06 single point with band energies, 2 runs (30 atoms, 42 k-points, bands at 14 k-points, spin-polarised): 3.4 to 5.8 min each on 32 vCPUs (Intel Xeon).", "PBEsol+U single point, 2 runs (30 atoms, 9 k-points, spin-polarised): 10 to 14 s each on 4 vCPUs (Intel Xeon).", "PBEsol+U search for the lowest filling of the orbitals (30 atoms, 9 k-points, spin-polarised, light settings): 9.0 min on 4 vCPUs (Intel Xeon).", "Together these used 5.5 vCPU-hours."]}}